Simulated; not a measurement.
{"film": "amorphous SiO₂ of low density", "guest": "Rh", "charge": "+1", "method": "Plane-wave PAW DFT in our DFT code, at Γ, in fixed periodic cells with one added atom of the guest. Many starts were proposed by a learned potential, and r²SCAN found every structure here, with a cutoff of 330 eV, coarse grids and a held total spin. Energies are single points at those structures, with a free spin and the program's search for lower electronic states, in r²SCAN, r²SCAN+rVV10 and PBEsol at 570 eV, and in HSE06 and DD-PBE0 at 510 eV. (The cutoffs are smooth, and the program's warnings quote their upper ends, 10% higher.) Another method may prefer another site, spin or path than r²SCAN's. DD-PBE0 is PBE0 with 1/ε∞ of exact exchange, here 0.51. A full shell with a wide gap was tested for a magnetic state only in r²SCAN. There is no spin–orbit coupling, and no thermal or zero-point term. A cell's highest filled and lowest empty Kohn–Sham levels are given where they lie at the guest, shifted for its images, which can put them outside the gap.", "cells": "The film is modelled by 5 periodic cells, with no surface, which were chosen from 12 for a low energy and a wide gap. Each was built from chosen groups, with no dangling bond, by Wooten, Winer and Weaire's bond switching on our own rough springs, at a chosen 1.8 g/cm³, so its chemistry is assumed, and a deposited film has more defects. The learned potential PET-MAD-S 1.6 then relaxed each, with or without a brief anneal, and kept whichever of 60 or more local disturbances lowered it, and r²SCAN+rVV10 relaxed it to zero stress. This record uses 2 of them.", "check_against_measurements": "This film and charge haven't been checked. In the method's main check, which it missed, singly charged ions' barriers in SiO₂ and As₂Se₃ were about a quarter too low. Six looser comparisons were from 56% too low to 31% too high, and four disputed or doubtful measurements were missed by factors of 2 to 9.", "known_errors": "Cells' barriers scatter by a median 21% of their mean. A missed chain leaves a barrier too high, and a missed site too low. Searched twice as hard from another seed, 11 barriers under 2.8 eV moved by a mean of 7% (37% at worst). Higher ones are usually too high: 11 moved by a mean of 12% (39% at worst), mostly downwards. The RPA, at r²SCAN's structures, differed from 113 full shells' barriers by a mean of 4%, and VASP's r²SCAN from 14 barriers by 1%. In cells four times as large, 9 barriers at charge +1 moved by a mean of 1.4%, and 3 other saddles weren't found again. Real films have rarer and deeper traps, and other defects, than a few small cells do.", "film_alone": {"atoms_in_a_cell": {"Si": 36, "O": 72}, "density_g_per_cm3": 1.97, "r²SCAN_permittivity_at_Γ_as_a_median_of_three_cells": {"static": 3.31, "optical": 1.98}, "gap_at_Γ_eV": {"r²SCAN": 6.48, "r²SCAN+rVV10": 6.36, "PBEsol": 5.73, "HSE06": 7.53, "DD-PBE0": 10.99}}, "definitions": "A cell's barrier is the highest top on the lowest chain of hops found that takes the guest from its lowest site to a site at least 10 Å away, and counts from the lowest site. The search, in r²SCAN, pulled the guest from the low sites in many directions, ran elastic bands between some of them, converged the saddles that mattered, and relaxed to both sides of each. The other methods were run only at the first site and r²SCAN's one or two highest tops, so they can miss their own highest. It's that atom's own barrier, with no field and no other defect. The charge is the whole cell's, and the barrier has no correction for its images. The film's strain energy is that of its atoms as they stand, with the guest taken away, over the untouched film. Its lasting change compares the last site with the first, each emptied and relaxed. Two of the film's atoms count as bonded up to 0.33 Å over their covalent radii's sum, unless both are Si, Ge, B or P and they share two or more N, O or C neighbours. A bond is listed as broken or made only if their distance also changes by over 0.5 Å, and a metal's contacts with metals, Si or Ge aren't listed.", "this_charge's_mean_energy_over_the_stablest_at_mid-gap_eV": {"r²SCAN": 0.0, "HSE06": 0.0}, "mean_barrier_eV": {"r²SCAN": 0.66, "r²SCAN+rVV10": 0.73, "PBEsol": 0.72, "HSE06": 0.5, "DD-PBE0": 0.52}, "methods_spread_percent_of_r²SCAN's": 35, "methods_agree_on_the_cells'_order": false, "rates": {"about": "log₁₀ of the rate a second of such a move, from each method's mean barrier, with an assumed prefactor of 10¹³ a second, no field, and the film and the charge unchanged. An error of 0.2 eV is 1.5 powers of ten at 400 °C.", "100 °C": {"r²SCAN": 4.1, "r²SCAN+rVV10": 3.1, "PBEsol": 3.3, "HSE06": 6.2, "DD-PBE0": 6.0, "r²SCAN's_slowest_and_fastest_cells": [3.7, 4.5]}, "400 °C": {"r²SCAN": 8.1, "r²SCAN+rVV10": 7.5, "PBEsol": 7.6, "HSE06": 9.3, "DD-PBE0": 9.1, "r²SCAN's_slowest_and_fastest_cells": [7.9, 8.3]}}, "by_cell": {"cell 1": {"search": "289 pulls and 22 bands met 73 sites and 26 converged saddles, in 7,352 force calls, of which the last 3,804 gained little or nothing.", "barrier_eV": {"r²SCAN": 0.69, "r²SCAN+rVV10": 0.78, "PBEsol": 0.84, "HSE06": 0.47, "DD-PBE0": 0.45}, "r²SCAN": {"lowest_site": {"film's_bonds_changed": "none", "neighbours_Å": "O 2.31, O 2.36, O 2.42, O 2.42, O 2.51", "guest's_Bader_charge_e": 0.72, "cell's_moment_μB": 2.0, "guest's_Hirshfeld_moment_μB": 1.78, "highest_filled_level": {"over_the_film's_valence_edge_eV": 1.34, "share_on_the_guest": 0.87}, "lowest_empty_level": {"over_the_film's_valence_edge_eV": 3.35, "share_on_the_guest": 0.86}, "film's_strain_energy_eV": 0.42, "atoms_within_3.6_Å_of_the_guest_xyz": "O -1.81 -1.27 -0.68; O -0.71 2.23 -0.31; O 2.21 0.55 0.80; O 1.20 -1.76 1.15; O 1.83 0.00 -1.72; Si 1.90 -0.54 1.99; Si 2.99 0.08 -0.57; O 0.85 0.13 2.99; O -3.03 0.88 -0.26; Si -2.33 2.28 0.05; Si -1.34 -2.75 -1.17; O 0.42 2.03 -2.63; Si 1.22 -3.13 0.24; Si 0.16 3.08 -1.44; Si -3.32 -0.68 -0.41; O -0.35 -3.41 -0.07; Si 1.50 0.92 -3.05"}, "highest_top": {"distance_from_the_lowest_site_Å": 4.3, "film's_bonds_changed_since_then": "none", "neighbours_Å": "O 2.27, O 2.31", "guest's_Bader_charge_e": 0.79, "cell's_moment_μB": 2.0, "guest's_Hirshfeld_moment_μB": 1.87, "highest_filled_level": {"over_the_film's_valence_edge_eV": 0.71, "share_on_the_guest": 0.91}, "lowest_empty_level": {"over_the_film's_valence_edge_eV": 2.47, "share_on_the_guest": 0.93}, "film's_strain_energy_eV": 0.37, "atoms_within_3.6_Å_of_the_guest_xyz": "O 0.87 0.30 2.08; O 0.66 2.03 -0.87; O 1.05 0.07 -2.54; Si 1.76 1.40 -1.92; O 0.11 2.72 1.56; Si 1.03 1.85 2.55; Si 1.18 -1.05 2.96; Si 0.35 3.35 0.09; O 3.09 1.01 -1.08; O 2.17 -1.91 2.04"}, "hops": [{"top_eV": 0.25, "top_is": "the highest point of a pull or a band, as no saddle converged", "neighbours_at_the_top_Å": "O 2.35, O 2.38, O 2.47, O 2.58", "next_site_eV": 0.15, "neighbours_there_Å": "O 2.26, O 2.33, O 2.36, O 2.49", "guest_moves_Å": 2.2, "film's_largest_move_Å": 0.3}, {"top_eV": 0.52, "neighbours_at_the_top_Å": "O 2.25, O 2.27", "next_site_eV": 0.44, "neighbours_there_Å": "O 2.34, O 2.39, O 2.43", "guest_moves_Å": 2.3, "film's_largest_move_Å": 0.2}, {"top_eV": 0.69, "neighbours_at_the_top_Å": "O 2.27, O 2.31", "next_site_eV": 0.18, "neighbours_there_Å": "O 2.17, O 2.22, O 2.43", "guest_moves_Å": 4.0, "film's_largest_move_Å": 0.2, "lesser_sites_passed": 2}, {"top_eV": 0.45, "top_is": "the highest point of a pull or a band, as no saddle converged", "neighbours_at_the_top_Å": "O 2.22, O 2.37, O 2.67", "next_site_eV": 0.36, "neighbours_there_Å": "O 2.23, O 2.25", "guest_moves_Å": 1.2, "film's_largest_move_Å": 0.2, "lesser_sites_passed": 1}, {"top_eV": 0.62, "neighbours_at_the_top_Å": "O 2.32, O 2.40, O 2.47, O 2.50, Si 2.62", "next_site_eV": 0.38, "neighbours_there_Å": "O 2.24, O 2.24, O 2.46", "guest_moves_Å": 1.5, "film's_largest_move_Å": 0.2}, {"top_eV": 0.68, "neighbours_at_the_top_Å": "O 2.31, O 2.39", "next_site_eV": 0.37, "neighbours_there_Å": "O 2.23, O 2.26, O 2.41, O 2.61", "guest_moves_Å": 3.6, "film's_largest_move_Å": 0.2, "lesser_sites_passed": 2}], "film's_bonds_changed_at_the_end": "none", "lasting_change_in_the_film_eV": 0.0}}, "cell 2": {"search": "308 pulls and 21 bands met 76 sites and 25 converged saddles, in 7,667 force calls, of which the last 3,998 gained little or nothing.", "barrier_eV": {"r²SCAN": 0.63, "r²SCAN+rVV10": 0.68, "PBEsol": 0.6, "HSE06": 0.52, "DD-PBE0": 0.6}, "r²SCAN": {"lowest_site": {"film's_bonds_changed": "none", "neighbours_Å": "O 2.35, O 2.42, O 2.46, O 2.47, O 2.50", "guest's_Bader_charge_e": 0.73, "cell's_moment_μB": 2.0, "guest's_Hirshfeld_moment_μB": 1.8, "highest_filled_level": {"over_the_film's_valence_edge_eV": 1.25, "share_on_the_guest": 0.91}, "lowest_empty_level": {"over_the_film's_valence_edge_eV": 3.44, "share_on_the_guest": 0.88}, "film's_strain_energy_eV": 0.44, "atoms_within_3.6_Å_of_the_guest_xyz": "O 0.38 -0.19 -2.31; O -0.21 -0.43 2.37; O -0.35 -2.33 0.72; O -2.43 0.43 -0.09; O 0.92 1.99 -1.20; Si -1.08 -1.79 2.07; O 2.35 -0.36 1.97; Si 0.64 1.39 -2.70; Si -0.52 -1.51 -2.71; O -2.02 -1.02 -2.43; O 3.13 1.13 -0.04; O -0.18 -2.80 -1.82; Si 2.28 2.46 -0.42; Si 1.25 -0.52 3.13; O -2.61 -1.45 1.79; Si -0.07 -3.50 -0.39; Si -3.40 -0.69 0.62"}, "highest_top": {"distance_from_the_lowest_site_Å": 6.5, "film's_bonds_changed_since_then": "none", "neighbours_Å": "O 2.31, O 2.36, O 2.57, O 2.66", "guest's_Bader_charge_e": 0.74, "cell's_moment_μB": 2.0, "guest's_Hirshfeld_moment_μB": 1.83, "highest_filled_level": {"over_the_film's_valence_edge_eV": 0.88, "share_on_the_guest": 0.9}, "lowest_empty_level": {"over_the_film's_valence_edge_eV": 2.71, "share_on_the_guest": 0.89}, "film's_strain_energy_eV": 0.46, "atoms_within_3.6_Å_of_the_guest_xyz": "O 0.88 1.45 1.58; O -0.14 -1.47 -1.84; O -2.32 -0.86 -0.70; O 0.03 -0.84 2.53; Si -1.54 -0.64 -2.15; O -1.39 1.00 -2.23; O -0.09 -2.91 0.32; Si 1.25 0.22 2.65; Si 0.03 -3.04 -1.30; O 2.66 -0.34 2.09; Si -3.43 0.06 0.12; O -3.00 0.42 1.65"}, "hops": [{"top_eV": 0.49, "neighbours_at_the_top_Å": "O 2.25, O 2.42, O 2.44", "next_site_eV": 0.12, "neighbours_there_Å": "O 2.27, O 2.31, O 2.31, O 2.54, O 2.61", "guest_moves_Å": 3.4, "film's_largest_move_Å": 0.9, "lesser_sites_passed": 2}, {"top_eV": 0.49, "top_is": "the highest point of a pull or a band, as no saddle converged", "neighbours_at_the_top_Å": "O 2.27, O 2.29, O 2.53, O 2.57", "next_site_eV": 0.31, "neighbours_there_Å": "O 2.26, O 2.32, O 2.45, O 2.60", "guest_moves_Å": 1.7, "film's_largest_move_Å": 0.1}, {"top_eV": 0.63, "neighbours_at_the_top_Å": "O 2.31, O 2.36, O 2.57, O 2.66", "next_site_eV": 0.47, "neighbours_there_Å": "O 2.28, O 2.38, O 2.43, O 2.65", "guest_moves_Å": 3.4, "film's_largest_move_Å": 0.2, "lesser_sites_passed": 2}, {"top_eV": 0.61, "neighbours_at_the_top_Å": "O 2.23, O 2.28, O 2.52", "next_site_eV": 0.04, "neighbours_there_Å": "O 2.33, O 2.40, O 2.49, O 2.51, O 2.61", "guest_moves_Å": 2.5, "film's_largest_move_Å": 0.2, "lesser_sites_passed": 1}, {"top_eV": 0.17, "neighbours_at_the_top_Å": "O 2.36, O 2.37, O 2.42, O 2.58", "next_site_eV": 0.01, "neighbours_there_Å": "O 2.26, O 2.27, O 2.48, O 2.58", "guest_moves_Å": 0.9, "film's_largest_move_Å": 0.3}, {"top_eV": 0.37, "top_is": "a site with next to no barrier beside it", "neighbours_at_the_top_Å": "O 2.32, O 2.36, O 2.38", "next_site_eV": 0.37, "neighbours_there_Å": "O 2.32, O 2.36, O 2.38", "guest_moves_Å": 1.8, "film's_largest_move_Å": 0.4}], "film's_bonds_changed_at_the_end": "none", "lasting_change_in_the_film_eV": 0.0}}}, "run_times": ["further relaxations at one charge, in r²SCAN at the searches' cutoff, in our DFT code, 2 runs (109 atoms): 135 to 142 s each on one H100.", "a stretch of the search for hops, in r²SCAN at the searches' cutoff, in our DFT code, 2 runs (109 atoms): 3,030 to 3,120 s each on one H100.", "bands that could complete a lower chain, in r²SCAN at the searches' cutoff, in our DFT code, 2 runs (109 atoms): 30 to 80 s each on one H100.", "single points in r²SCAN, with the search for lower states, in our DFT code, 6 runs (108 to 109 atoms): 156 to 993 s each on 8 vCPUs (AMD EPYC 9755, Intel Xeon 6975P-C).", "single points in r²SCAN, then r²SCAN+rVV10, then PBEsol, with the search for lower states, in our DFT code, 6 runs (109 atoms): 201 to 452 s each on 8 vCPUs (AMD EPYC 9755, Intel Xeon 6975P-C).", "single points in HSE06, then DD-PBE0, with the search for lower states, in our DFT code, 6 runs (109 atoms): 38 to 62 s each on one H100.", "relaxations of the film with the guest taken out, in r²SCAN at the searches' cutoff, in our DFT code, 2 runs (108 atoms): 115 to 164 s each on 4 vCPUs (AMD EPYC 9755)."]}